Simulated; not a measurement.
{"formula": "C11H15N3O3", "space_group": "P2_1", "property": "band gap", "method": {"name": "HSE06, without phonons or spin–orbit coupling, but for the values that name the coupling", "program": "dft", "known_error": ""}, "notes": ["HSE06's band edges were sought on its k-mesh, at points where the ground state's bands lie at or near their edges, and where its own levels pointed to a narrower gap. So a place that symmetry doesn't fix is usually taken from those bands, and is only rough.", "Coordinates of k are in the reciprocal axes of the conventional cell."], "values": {"band_gap_eV": 2.79, "gap_type": "indirect, but nearly direct", "valence_top_at": "zone-boundary point k = (0.5, 0, −0.5)", "conduction_bottom_at": "near k = (0.08, 0, −0.36)", "least_direct_gap_eV": 2.81, "least_direct_gap_at": "near k = (0.14, 0.02, −0.31)", "band_gap_with_spin_orbit_eV": 2.79}, "structure": {"cell": {"a": 7.731, "b": 7.178, "c": 10.262, "beta": 104.8}, "sites": [["C", "2a", 0.0056, -0.0066, 0.0122], ["C", "2a", 0.0258, 0.0634, 0.1427], ["C", "2a", 0.1133, 0.7462, 0.6921], ["C", "2a", 0.1218, 0.6423, 0.8211], ["C", "2a", 0.156, 0.5, 0.0817], ["C", "2a", 0.1897, 0.7608, 0.4784], ["C", "2a", 0.2358, 0.4667, 0.6056], ["C", "2a", 0.2853, 0.6457, 0.9148], ["C", "2a", 0.3086, 0.5733, 0.047], ["C", "2a", 0.377, 0.1606, 0.8969], ["C", "2a", 0.4889, 0.5153, 0.2749], ["H", "2a", 0.1207, 0.9353, 0.9855], ["H", "2a", 0.1192, 0.6866, 0.3873], ["H", "2a", 0.1632, 0.4498, 0.1823], ["H", "2a", 0.1346, 0.8995, 0.4803], ["H", "2a", 0.1852, 0.3903, 0.6796], ["H", "2a", 0.1866, 0.4002, 0.5076], ["H", "2a", 0.2556, 0.1173, 0.8236], ["H", "2a", 0.3313, 0.7734, 0.4798], ["H", "2a", 0.3822, 0.4635, 0.6352], ["H", "2a", 0.3661, 0.1177, 0.9965], ["H", "2a", 0.3975, 0.7071, 0.8854], ["H", "2a", 0.3899, 0.3123, 0.8952], ["H", "2a", 0.3715, 0.0291, 0.6704], ["H", "2a", 0.4075, 0.6035, 0.3226], ["H", "2a", 0.4479, 0.3704, 0.2815], ["O", "2a", 0.0684, 0.912, 0.6864], ["O", "2a", 0.2214, 0.1379, 0.3447], ["O", "2a", 0.324, 0.9857, 0.1973], ["N", "2a", 0.1715, 0.6582, 0.5959], ["N", "2a", 0.1989, 0.0613, 0.2333], ["N", "2a", 0.4708, 0.5711, 0.1357]], "relaxed_in": "r²SCAN+rVV10", "starting_structure": "a measured one from the Crystallography Open Database"}, "ground_state": {"method": "r²SCAN+rVV10", "program": "dft", "energy_above_hull_meV_per_atom": 278, "band_gap_eV": 2.12, "magnetic_order": "none"}, "notes_on_the_results": {"notes": ["Spin–orbit coupling doesn't change the gap in r²SCAN on this structure, and so is taken not to change HSE06's.", "The remaining notes are on the crystal's structure and ground state.", "Its volume ends 6% smaller than in the measured structure from which it began. The calculation leaves out thermal and zero-point expansion."]}, "run_times": {"this_property": ["HSE06 single point with band energies (64 atoms, 18 k-points, bands at 9 k-points): 84 s on 16 vCPUs (Intel Xeon).", "r²SCAN single point, 2 runs (64 atoms): 19 s (18 k-points) and 23 s (72 k-points) on 16 vCPUs.", "r²SCAN single point with band energies, 3 runs (64 atoms, 18 k-points): from 12 s (bands at 25 k-points) to 17 s (bands at 35 k-points) on 16 vCPUs (AMD EPYC), summing to 45 s.", "r²SCAN+SOC single point with band energies (64 atoms, 18 k-points, with a search for the band edges over many further k-points): 1.9 min on 16 vCPUs (Intel Xeon).", "Together these used 75 vCPU-minutes.", "Of these, the runs added for a study of the band edges with spin–orbit coupling (methods run: r²SCAN, r²SCAN+SOC) used 53 vCPU-minutes.", "A calculation may also rest on runs that weren't added for it."]}}